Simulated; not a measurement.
{"formula": "BaMg5In2", "space_group": "Immm", "property": "optical response and colour of a metal", "method": {"name": "r²SCAN", "program": "dft", "known_error": "In our tests on 21 metals, its reflectance near 633 nm missed the measured one by 4 percentage points in the median, but by 19 to 28 in copper, TiN and AuAl₂, and in an earlier test by 38 in VN."}, "notes": ["The spectrum is that of independent particles, without local fields or spin–orbit coupling. The free electrons' damping isn't calculated, but taken as 0.1 eV. The transitions between bands are smeared by 0.1 eV, and their lifetimes, which would smooth peaks and dips, are left out.", "A reflectance is a flat surface's at normal incidence, and the colour is that of its mirror reflection in daylight. They and ε are means over polarisations. The film is free-standing and has that mean ε, and the sunlight is AM1.5G. The sphere is far smaller than the wavelength, and a value for a range is a mean over photon energy.", "The lowest plasmon is taken as the first energy at which ε₁ rises through zero with an ε₂ under 2, or under 5 if that zero is sharp. The strongest peak of energy loss can lie far higher. Over 8 eV ε₁ often grazes zero, so the plasmon can be many eV wide, and another zero could have counted. Its energy hasn't been tested against measurement."], "values": {"unscreened_plasma_energy_of_free_electrons_eV": 4.22, "least_unscreened_plasma_energy_over_polarisations_eV": 4.04, "polarisation_of_plasmon_and_onset": "none, as they are those of the mean ε", "lowest_plasmon_eV": 10.3, "interband_onset_eV": null, "reflectance_percent": {"450 nm": 67, "550 nm": 65, "633 nm": 63, "650 nm": 64}, "permittivity_at_633_nm": {"ε1": -8.0, "ε2": 26}, "interband_ε2": {"0.5 eV": 39, "0.75 eV": 30, "1 eV": 20, "1.25 eV": 21, "1.5 eV": 35, "2 eV": 25, "3 eV": 11, "5 eV": 2.0}, "plasmonic_quality_−ε1/ε2_at_633_nm": 0.31, "colour_CIELAB": {"L*": 84, "a*": -1, "b*": -2, "C*": 2}, "sunlight_absorbed_by_an_opaque_piece_percent": 37, "daylight_through_a_10_nm_film_percent": 18, "width_of_hyperbolic_range_eV": 0.0, "absorption_of_a_small_sphere_in_water_um2_per_um3": {"400 to 700 nm": 13, "700 to 1350 nm": 4.7}, "mean_interband_ε2_from_800_to_2500_nm": 27}, "structure": {"cell": {"a": 4.661, "b": 8.494, "c": 11.216}, "sites": [["Ba", "2a", 0, 0, 0], ["Mg", "2d", 0.5, 0, 0.5], ["Mg", "8l", 0, 0.1809, 0.3504], ["In", "4j", 0.5, 0, 0.2452]], "relaxed_in": "r²SCAN", "starting_structure": "a calculated one from the Alexandria database"}, "ground_state": {"method": "r²SCAN", "program": "dft", "energy_above_hull_meV_per_atom": 12, "magnetic_order": "none"}, "notes_on_the_results": {"notes": ["The free electrons' plasma energy is 4.22 eV (4.3 along a, 4.3 along b and 4.0 along c). The mean ε₁ first rises through zero at 1.09 eV, but with an ε₂ of 18 that is too damped to count as a plasmon. The lowest zero that is sharp, or has little loss, is the plasmon at 10.30 eV.", "Up to 8 eV, the mean ε₂ of the transitions between bands has a local peak of 36 at 1.6 eV. It is already over 1 at 0.3 eV, the lowest energy that is looked at, so no onset is given. A clear window, in which it stays under 1 just above the plasmon, is looked for only where the plasmon lies under 5 eV.", "At 633 nm, by axis, ε is −3.8 + 24i along a, −16 + 30i along b and −4.1 + 23i along c. Depending on the polarisation, it reflects 59% along a, 71% along b and 60% along c, a contrast of 11 points by the unrounded values.", "The absorption of a small sphere of it in water has no strong, clear peak between 0.5 and 5 eV, but rises to 249 μm² per μm³ by 5 eV. The sphere's plasmon needs ε₁ near −3.5 and a small ε₂.", "From 0.72 eV to 1.15 eV, ε₁ is negative for one polarisation and positive for another, and that is the widest of several such stretches. But to count as hyperbolic it has to be larger in size than ε₂ in both, and no such range is 0.05 eV wide. Within that stretch it comes nearest at 1.12 eV, where ε is −3.2 + 13i along a, 4.3 + 15i along b and 6.0 + 26i along c."]}, "run_times": {"this_property": ["r²SCAN single point with independent-particle optics (8 atoms, 288 k-points, 144-point k-mesh for the optics, 110 bands, k·p interpolation between the k-points): 63 s on 4 vCPUs (AMD EPYC)."]}}